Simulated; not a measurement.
{"property": "adsorption energy", "adsorbate": "Hnacnac", "adsorbate_name": "N,N'-dimethyl-2,4-pentanediimine (enamine)", "adsorbate_formula": "C7H14N2", "surface": "bare Cu(111)", "series": ["Adsorption of Hnacnac on the metals, nitrides and oxides that meet in selective deposition, changing the surface"], "definition": "The energy of the slab with one adsorbate, less those of the relaxed clean slab and the free adsorbate, so that a negative one means binding. It has no zero-point, thermal or spin–orbit term.", "method": "Plane-wave PAW DFT, with a dipole correction and Gaussian smearing of 0.2 eV, extrapolated to none. r²SCAN+rVV10 relaxed the slabs at a cutoff of 570 eV with a shifted 2×2 mesh, and their energies are single points with a shifted 4×4 mesh. rev-vdW-DF2 and vdW-DF2 each relaxed the lowest structure and its references again, with no search of its own (so a looser form may be lower in it) and with the slab scaled to its own lattice, at 510 eV (570 for vdW-DF2). The free adsorbate is in a box, at Γ with 0.01 eV of smearing, relaxed from a conformer that the learned potential OrbMol chose. The DFT code's cutoffs are the middle of a smooth edge, and its single points have its search for lower electronic states. The slab's runs have no spin.", "slab": "The slab was cut from the bulk crystal, with 4 atomic layers. The lowest 2 are held at the bulk's places. Its cell has 64 Cu, and one adsorbate on one side, which is 1.14 per nm².", "search": "The learned potential PET-MAD with D3 and another learned potential proposed poses from 240 starts and 48 further moves. DFT took a few steps in 8 trials, and went on to relax 4. The search was for the whole molecule, and didn't look for its reactions, whose products may lie much lower. Starts were put in contact, so a barrier may lie between the gas and a structure here.", "known_errors": "Against 16 measured energies of NH₃ and small organic molecules on Cu, Ag, Au and Pt, r²SCAN+rVV10 failed our check. It missed them by 0.22 eV on average (31% of their mean), always binding too strongly, and changes between like cases by 0.22 eV (42%). The other methods' errors in the energies were 11% in rev-vdW-DF2, 34% in vdW-DF2 and 55% in RPBE (4 cases). Against the RPA on its own structures, on Cu, Ru, Mo and TiN, r²SCAN+rVV10 bound molecules more strongly by 0.42 eV on average (44%, in 38 cases), and atoms and radicals by 0.45 eV (12%, in 17). rev-vdW-DF2 did so by 21% and 13%. In 70 random cases, two searches that were at least as thorough as this one differed by over 0.05 eV in five (by up to 1.2 eV, or about 50%), and in a sixth only one of them found a minimum with the molecule whole. So a lower structure is missed in a few per cent or more. In 25 cases, 1.3 to 2 times the area moved the energy by 0.02 eV on average (1%), and 0.19 at most. On ten metallic faces two more held layers moved CO's and O's energies by 0.06 eV on average (2%), and by 0.13 at most.", "adsorption_energy_eV": {"r²SCAN+rVV10": -1.48, "rev-vdW-DF2": -1.14, "vdW-DF2": -0.83}, "agreement": "The 3 functionals agree on the sign. They span 0.65 eV, or 44% of r²SCAN+rVV10's value.", "log10_of_the_desorption_rate_per_s": {"about": "Only an estimate, which takes the binding energy for the barrier. Its prefactor of 1e16 per second is assumed, and could be off by two or three powers of ten. Each 0.1 eV of error in the energy is about another, and r²SCAN+rVV10 mostly binds too strongly, so the true rate is probably higher, and may lie outside the range. A reaction may come first.", "150 °C": {"r²SCAN+rVV10": -2, "range_over_the_functionals": [-2, 6]}, "300 °C": {"r²SCAN+rVV10": 3, "range_over_the_functionals": [3, 9]}}, "in_r²SCAN+rVV10": {"geometry": {"about": "A bond here is a distance within 0.4 Å of the sum of two covalent radii, or 0.3 Å with H.", "binding": "1 of its N is bonded to 1 Cu of the surface; 1 of its C is bonded to 1 Cu of the surface.", "bonds_to_the_surface": {"adsorbate N (which had bonds to 2 C) to surface Cu": {"ang": [2.15], "bond_index_ICOBI": [0.16]}, "adsorbate C (which had bonds to 2 C and 1 H) to surface Cu": {"ang": [2.33], "bond_index_ICOBI": [0.12]}}, "height_of_its_lowest_N_over_the_outermost_Cu_ang": 2.3, "its_most_changed_bonds_free_and_adsorbed_ang": {"C–C": [[1.379, 1.407], [1.431, 1.441], [1.508, 1.502], [1.495, 1.492]], "C–N": [[1.304, 1.317], [1.445, 1.456], [1.44, 1.448], [1.343, 1.336]], "N–H": [[1.036, 1.024]]}, "largest_move_in_the_slab_but_for_H_ang": {"Cu": 0.18}, "shortest_distance_to_its_periodic_images_ang": 3.2}, "parts_of_the_energy_eV": {"straining_the_slab": 0.14, "straining_the_adsorbate": 0.35, "between_its_periodic_images_without_the_slab": -0.02, "joining_the_two_in_those_shapes": -1.95}, "rVV10's_term_within_the_whole_eV": -0.82, "bader_charges_e": {"net_on_the_adsorbate's_atoms": 0.0, "at_its_closest_bonds_before_and_after": {"adsorbate N (which had bonds to 2 C)": [-1.23, -1.23], "adsorbate C (which had bonds to 2 C and 1 H)": [-0.04, -0.11], "surface Cu": [-0.03, 0.15]}}, "dipole_of_the_free_adsorbate_debye": 1.37, "work_function_clean_and_covered_eV": [4.93, 2.93], "d_band_centre_of_the_clean_site_from_the_fermi_level_eV": {"Cu": -2.6}, "structure": {"about": "In Å, from the slab's nearest atom, with z along the outward normal.", "cell_ang": [[10.07, 0.0, 0.0], [-5.035, 8.721, 0.0], [0.0, 0.0, 30.0]], "adsorbate": ["C -1.39 -0.52 2.66", "N -0.25 0.21 2.13", "C -0.16 1.49 2.43", "C -1.29 2.25 3.07", "C 1.09 2.19 2.27", "C 2.33 1.58 2.55", "C 3.50 2.41 2.94", "N 2.47 0.25 2.56", "C 3.63 -0.45 3.06", "H -1.27 -1.58 2.41", "H -2.35 -0.19 2.23", "H -1.45 -0.42 3.75", "H -1.14 3.33 2.96", "H -2.25 1.99 2.63", "H -1.33 2.02 4.14", "H 1.07 3.26 2.44", "H 4.40 2.13 2.38", "H 3.30 3.46 2.76", "H 3.71 2.27 4.01", "H 1.61 -0.27 2.37", "H 4.53 -0.13 2.53", "H 3.76 -0.31 4.13", "H 3.50 -1.51 2.84"], "nearest_atoms_of_the_slab": ["Cu 0.00 0.00 0.00", "Cu 1.29 2.26 -0.05", "Cu -2.53 0.03 -0.22", "Cu 3.82 2.22 -0.22", "Cu -1.25 -2.17 -0.20", "Cu 2.57 0.01 -0.19", "Cu 5.06 0.04 -0.19", "Cu -1.26 2.24 -0.22", "Cu 0.01 4.42 -0.18", "Cu 3.80 -2.15 -0.18", "Cu 1.29 -2.16 -0.18", "Cu 2.54 4.42 -0.19", "Cu -3.76 2.22 -0.18", "Cu -3.77 -2.15 -0.17", "Cu 5.06 4.40 -0.18", "Cu -2.50 4.40 -0.17"]}}, "as_the_other_functionals_relaxed_it": {"rev-vdW-DF2": {"lattice_longer_by_percent": 1.3, "bond_from_its_N_to_Cu_ang": 2.2}, "vdW-DF2": {"lattice_longer_by_percent": 5.4, "binding": "No atom of it is within bonding distance of the surface, and it has no ordinary hydrogen bond.", "distance_from_its_N_to_Cu_ang": 3.18}}, "orbital_levels_from_the_vacuum_eV": {"about": "An empty level within 1.2 eV of the vacuum is left out.", "r²SCAN+rVV10": {"free_adsorbate": {"highest_filled": -4.46}}}, "runs_below": "They are those on the slab with its adsorbate, and any that ran out of memory. The references' had like inputs, and are left out with their warnings. The first steps were stopped after six on purpose, which the DFT code can call a failure.", "run_times": ["run in the DFT code that needed more memory: 41 s on 8 vCPUs (AMD EPYC).", "relaxations with a learned potential, and not DFT (87 atoms): 64 s on one shared H100.", "search for poses with the learned potential PET-MAD-S 1.6.0 and D3 (87 atoms): 1,683 s on 16 vCPUs (AMD EPYC).", "r²SCAN+rVV10 first steps from several poses in the DFT code, 2 runs (87 atoms): 1,024 to 1,294 s each on 8 vCPUs (AMD EPYC).", "r²SCAN+rVV10 relaxation, 4 runs (87 atoms): 331 to 822 s each on 8 vCPUs (AMD EPYC, Intel Xeon).", "r²SCAN+rVV10 single point (87 atoms): 1,034 s on 16 vCPUs (Intel Xeon).", "rev-vdW-DF2 relaxation (87 atoms): 369 s on 8 vCPUs (AMD EPYC).", "rev-vdW-DF2 single point (87 atoms): 99 s on 16 vCPUs (AMD EPYC).", "vdW-DF2 relaxation (87 atoms): 732 s on 8 vCPUs (Intel Xeon).", "vdW-DF2 single point (87 atoms): 122 s on 16 vCPUs (AMD EPYC)."]}